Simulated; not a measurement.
{"formula": "LiTl3F6", "space_group": "Fm-3m", "property": "spin–orbit splittings at the band edges", "method": {"name": "r²SCAN with spin–orbit coupling", "program": "dft", "known_error": "In our tests on 11 semiconductors with no atom heavier than tellurium, r²SCAN's split-off energies were typically 5% under the measured ones (in Carrier and Wei, arXiv:cond-mat/0403409), while its gaps are usually too narrow, and its spin splittings have had only one test against measurement (Sakano et al., arXiv:1205.3005)."}, "notes": ["The bands, and so the gap, were made self-consistent with spin–orbit coupling, with no atom moved.", "The crystal has an inversion, which with time reversal keeps every level twofold, so no band's spins are split.", "The remaining notes are on the crystal's structure and ground state.", "The gap of a halide in r²SCAN is typically 25 to 35% too narrow, by our tests."], "structure": {"cell": {"a": 8.49}, "sites": [["Li", "4a", 0, 0, 0], ["Tl", "4b", 0.5, 0.5, 0.5], ["Tl", "8c", 0.25, 0.25, 0.25], ["F", "24e", 0.244, 0, 0]], "relaxed_in": "r²SCAN", "starting_structure": "a calculated one from the Alexandria database"}, "values": {"r²SCAN_gap_without_the_coupling_eV": 3.53, "r²SCAN_gap_with_the_coupling_eV": 3.48, "valence_top_at": "X", "conduction_bottom_at": "X", "valence_spin_splitting_meV": 0, "valence_spin_splitting_coefficient_α_eV_Å": 0, "conduction_spin_splitting_meV": 0, "conduction_spin_splitting_coefficient_α_eV_Å": 0}, "ground_state": {"method": "r²SCAN", "program": "dft", "energy_above_hull_meV_per_atom": 10, "magnetic_order": "none"}, "notes_on_the_results": {"notes": ["Without the coupling, neither edge is a threefold level that lies clear of the other bands, so no split-off energy is given."]}, "run_times": {"this_property": ["r²SCAN+SOC single point with band energies (10 atoms, 4×4×4 k-mesh, with a search for the band edges over many further k-points): 5 s on 16 vCPUs (Intel Xeon)."]}}